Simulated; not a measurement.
{"formula": "LiTaO3", "space_group": "P-1", "property": "band gap", "method": {"name": "HSE06, without phonons or spin–orbit coupling, but for the values that name the coupling", "program": "dft"}, "notes": ["HSE06's band edges were sought on its k-mesh, at points where the ground state's bands lie at or near their edges, and where its own levels pointed to a narrower gap. So a place that symmetry doesn't fix is usually taken from those bands, and is only rough.", "The change that spin–orbit coupling makes to the gap is from HSE06 made self-consistent with it.", "Coordinates of k are in the reciprocal axes of the conventional cell."], "values": {"band_gap_eV": 5.91, "gap_type": "indirect", "valence_top_at": "near k = (0.23, 0.05, 0.33)", "conduction_bottom_at": "near k = (−0.18, 0.1, 0.35)", "least_direct_gap_eV": 5.98, "least_direct_gap_at": "near k = (0.25, 0, −0.25)", "band_gap_with_spin_orbit_eV": 5.9, "least_direct_gap_with_spin_orbit_eV": 5.96}, "measured": ["Measured on LiTaO3 (R3c): band gap 4.7 eV.", "Measured on LiTaO3 (R3c): band gap 4.8 eV.", "Measured on LiTaO3 (R3c): smallest direct gap 4.9 eV (298 K)."], "structure": {"cell": {"a": 5.082, "b": 5.159, "c": 5.316, "alpha": 77.25, "beta": 64.97, "gamma": 79.41}, "sites": [["Li", "2i", 0.2043, 0.4563, 0.1637], ["Ta", "2i", 0.3287, 0.0209, 0.8138], ["O", "2i", 0.0268, 0.7714, 0.9433], ["O", "2i", 0.3308, 0.1974, 0.4553], ["O", "2i", 0.4552, 0.7588, 0.1064]], "relaxed_in": "r²SCAN", "starting_structure": "a calculated one from the Alexandria database"}, "ground_state": {"method": "r²SCAN", "program": "dft", "energy_above_hull_meV_per_atom": 63, "band_gap_eV": 4.79, "band_gap_with_spin_orbit_eV": 4.77, "magnetic_order": "none"}, "notes_on_the_results": {"notes": ["The remaining notes are on the crystal's structure and ground state.", "The crystal lies 63 meV per atom above another structure of this formula, a measured one (COD 2101846) in space group R3c."], "on_the_method": {"known_error": "In our tests on 35 oxides of early transition metals to which it gave over 4 eV, HSE06's gap was always wider than the measured one, mostly an edge of absorption, by 1.0 eV on average."}}, "run_times": {"this_property": ["HSE06 single point with band energies, 2 runs (10 atoms): 10 s (36 k-points, bands at 3 k-points) and 16 s (48 k-points, bands at 9 k-points) on 16 vCPUs (AMD EPYC).", "HSE06+SOC single point with band energies (10 atoms, 36 k-points, bands at 3 k-points): 53 s on 16 vCPUs (AMD EPYC).", "Together these used 21 vCPU-minutes."]}}